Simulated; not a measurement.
{"pair": "Ne–Br", "atomic_numbers": [10, 35], "series": ["Short-range repulsion between Ne and another atom", "Short-range repulsion between Br and another atom"], "about": "The energy of two neutral atoms as they're pushed together, over that of the separate atoms in the same method. It sets how an ion scatters and slows in plasma etching, sputtering and implantation. Each value is that of the lowest electronic state found with the nuclei at rest. A real collision can be too fast to stay in that state, and can eject electrons, and in a solid the neighbours change the last few eV.", "method": "All-electron calculations in PySCF, spin-unrestricted, with scalar relativity (spin-free X2C), Gaussian nuclei, density fitting and no spin–orbit coupling. The basis is Dyall's uncontracted all-electron triple-zeta one, to which we added even-tempered diffuse functions, and d and f functions in its gaps. It has no counterpoise correction. Of the functionals, r²SCAN is the main one, and only ωB97M-V has a term for dispersion.", "search": "At each distance r²SCAN searched the spins and the numbers of filled σ, π, δ and φ orbitals, in the like double-zeta basis, with real orbitals and the symmetry C2v. It moved one electron at a time, tried the neighbouring distances' configurations and orbitals, and tried opposite spins on the two atoms. The other methods ranked up to twelve of its configurations within 2 eV of its lowest, in that basis. Its own lowest few and each of theirs were then run in the triple-zeta basis, where each method gives its lowest. They all start from r²SCAN's orbitals, so they can miss a state that it puts higher or lacks, as where Hartree–Fock would part the two spins further, or slide into another of the same symmetry. No solution's stability was tested, so one may be a saddle point, and too high. For each free atom, up to eight within 2 eV were run in every method. A d-block atom was also run from every high-spin filling of its s and d orbitals, and of their hybrids. Under about 100 eV, Hartree–Fock then made a like search of its own for the pair, and gives the lower of its two results. MP2 and CCSD(T) weren't run on that search's states.", "correlated_methods": "CCSD(T) is unrestricted MP2 in the triple-zeta basis, plus the difference between CCSD(T) and MP2 in the double-zeta one, without its highest empty orbitals. For the pair it's the lowest over the configurations that are lowest in r²SCAN, ωB97M-V or MP2. A run with an amplitude over 0.6 has broken down, and isn't counted, for the pair or for an atom. CCSD(T) also needs the same Hartree–Fock determinant in both bases. So under 100 eV it isn't given where a jump in the difference between their MP2 correlation energies suggests otherwise, as at about 0.2% of points. MP2 and CCSD(T) correlate the outer 35 of the 45 electrons, and are given only at distances where a gap still lies between those and the rest. In MP2 tests of four heavy pairs that freeze shallow shells, that raised the repulsion by up to 4% at 20 to 110 eV, and by up to 16% at a few eV.", "formulas": "ZBL, Kr–C and Molière aren't calculations of this pair. They're the general screened Coulomb formulas that simulators of sputtering and implantation use, with the last two on Firsov's screening length, as in SDTrimSP's manual (Mutzke et al., report IPP 2019-02).", "numerical_checks": "A sample of 89 pairs was searched again, about twice as widely. Atoms with open d shells are the hardest to search, and there is one such atom in 39 of those pairs, and two in 14. Of the sample's 1845 distances, the second search was over 0.05 eV lower at 5 (at worst by 0.08 eV, for Mg–La at 2.2 Å, or 4% of its energy of 2.11 eV), and the first at 4 (at worst by 0.12 eV, for Br–Zr at 2 Å, or 7.1% of its energy of -1.67 eV). At 24 test geometries of 12 pairs, a much finer grid, exact integrals on the same density, and dropping fewer nearly dependent functions each moved r²SCAN's repulsion by at most 0.004 eV, and at most 0.7%.", "lab_check": "This sort of pair hasn't been checked against measurements, which we have only for pairs of noble gases. Pairs of noble gases missed our check against 26 curves of 14 pairs, which were fitted to the scattering of fast beams between 1954 and 1974, and mostly come from one review (Leonas, Sov. Phys. Usp. 15, 266 (1973)). At the middles of those curves, from 0.4 to 78 eV, r²SCAN's closest approach is off by a mean 5.4% (the mark was 5%, the signed mean is +3.7% and the worst 13%), CCSD(T)'s by 5.4% and the ZBL formula's by 9.7%. In its changes between pairs, of a mean 0.61 Å, r²SCAN is off by 21% (the mark was a third), with the right sign in 219 of the 222 over 0.1 Å.", "free_atoms_in_r²SCAN": {"Ne": {"spin": 0, "highest_filled_level_eV": -13.97}, "Br": {"spin": 1, "highest_filled_level_eV": -7.75}}, "energies_eV": [{"distance_Å": 0.15, "r²SCAN": 11565.0, "LDA": 11552.3, "PBE0": 11562.3, "ωB97M-V": 11566.0, "Hartree–Fock": 11567.6, "MP2": 11564.1, "CCSD(T)": 11564.3, "ZBL": 11666.1, "Kr–C": 11689.3, "Molière": 11214.8}, {"distance_Å": 0.2, "r²SCAN": 6734.6, "LDA": 6722.4, "PBE0": 6732.1, "ωB97M-V": 6735.7, "Hartree–Fock": 6737.9, "MP2": 6734.2, "CCSD(T)": 6734.4, "ZBL": 6705.0, "Kr–C": 6768.4, "Molière": 6542.8}, {"distance_Å": 0.25, "r²SCAN": 4284.6, "LDA": 4273.8, "PBE0": 4283.2, "ωB97M-V": 4285.9, "Hartree–Fock": 4291.7, "MP2": 4286.4, "CCSD(T)": 4286.7, "ZBL": 4185.1, "Kr–C": 4274.3, "Molière": 4198.9}, {"distance_Å": 0.3, "r²SCAN": 2815.3, "LDA": 2806.5, "PBE0": 2814.2, "ωB97M-V": 2816.3, "Hartree–Fock": 2821.0, "MP2": 2816.1, "CCSD(T)": 2816.5, "ZBL": 2761.4, "Kr–C": 2855.0, "Molière": 2874.7}, {"distance_Å": 0.35, "r²SCAN": 1913.9, "LDA": 1906.3, "PBE0": 1912.8, "ωB97M-V": 1914.5, "Hartree–Fock": 1918.5, "MP2": 1914.1, "CCSD(T)": 1914.4, "ZBL": 1898.2, "Kr–C": 1983.8, "Molière": 2060.5}, {"distance_Å": 0.4, "r²SCAN": 1343.4, "LDA": 1336.8, "PBE0": 1342.4, "ωB97M-V": 1344.0, "Hartree–Fock": 1346.7, "MP2": 1343.5, "CCSD(T)": 1343.6, "ZBL": 1347.3, "Kr–C": 1420.1, "Molière": 1526.8}, {"distance_Å": 0.45, "r²SCAN": 972.6, "LDA": 966.7, "PBE0": 971.7, "ωB97M-V": 973.1, "Hartree–Fock": 975.2, "MP2": 972.7, "CCSD(T)": 972.7, "ZBL": 981.4, "Kr–C": 1040.8, "Molière": 1159.4}, {"distance_Å": 0.5, "r²SCAN": 724.5, "LDA": 719.2, "PBE0": 723.7, "ωB97M-V": 725.0, "Hartree–Fock": 726.9, "MP2": 724.6, "CCSD(T)": 724.7, "ZBL": 730.3, "Kr–C": 777.8, "Molière": 896.9}, {"distance_Å": 0.6, "r²SCAN": 425.2, "LDA": 420.8, "PBE0": 424.7, "ωB97M-V": 425.8, "Hartree–Fock": 428.3, "MP2": 425.4, "CCSD(T)": 425.8, "ZBL": 425.4, "Kr–C": 455.1, "Molière": 558.1}, {"distance_Å": 0.7, "r²SCAN": 252.4, "LDA": 249.1, "PBE0": 252.1, "ωB97M-V": 252.9, "Hartree–Fock": 254.5, "MP2": 252.4, "CCSD(T)": 252.7, "ZBL": 260.9, "Kr–C": 279.8, "Molière": 359.9}, {"distance_Å": 0.8, "r²SCAN": 149.3, "LDA": 146.9, "PBE0": 149.1, "ωB97M-V": 149.8, "Hartree–Fock": 150.5, "MP2": 149.3, "CCSD(T)": 149.4, "ZBL": 166.3, "Kr–C": 178.7, "Molière": 237.7}, {"distance_Å": 0.9, "r²SCAN": 90.12, "LDA": 88.22, "PBE0": 90.01, "ωB97M-V": 90.5, "Hartree–Fock": 90.88, "MP2": 90.09, "CCSD(T)": 90.19, "ZBL": 109.2, "Kr–C": 117.6, "Molière": 159.7}, {"distance_Å": 1.0, "r²SCAN": 56.17, "LDA": 54.58, "PBE0": 56.1, "ωB97M-V": 56.48, "Hartree–Fock": 56.84, "MP2": 56.19, "CCSD(T)": 56.27, "ZBL": 73.4, "Kr–C": 79.21, "Molière": 108.7}, {"distance_Å": 1.1, "r²SCAN": 36.33, "LDA": 34.95, "PBE0": 36.28, "ωB97M-V": 36.59, "Hartree–Fock": 37.04, "MP2": 36.4, "CCSD(T)": 36.49, "ZBL": 50.34, "Kr–C": 54.34, "Molière": 74.8}, {"distance_Å": 1.2, "r²SCAN": 24.4, "LDA": 23.17, "PBE0": 24.35, "ωB97M-V": 24.6, "Hartree–Fock": 25.19, "MP2": 24.51, "CCSD(T)": 24.6, "ZBL": 35.12, "Kr–C": 37.82, "Molière": 51.89}, {"distance_Å": 1.3, "r²SCAN": 16.89, "LDA": 15.79, "PBE0": 16.84, "ωB97M-V": 17.04, "Hartree–Fock": 17.73, "MP2": 17.04, "CCSD(T)": 17.12, "ZBL": 24.88, "Kr–C": 26.64, "Molière": 36.25}, {"distance_Å": 1.4, "r²SCAN": 11.87, "LDA": 10.89, "PBE0": 11.83, "ωB97M-V": 11.98, "Hartree–Fock": 12.71, "MP2": 12.04, "CCSD(T)": 12.11, "ZBL": 17.87, "Kr–C": 18.93, "Molière": 25.47}, {"distance_Å": 1.5, "r²SCAN": 8.342, "LDA": 7.492, "PBE0": 8.324, "ωB97M-V": 8.437, "Hartree–Fock": 9.152, "MP2": 8.523, "CCSD(T)": 8.59, "ZBL": 13.0, "Kr–C": 13.56, "Molière": 17.99}, {"distance_Å": 1.6, "r²SCAN": 5.825, "LDA": 5.084, "PBE0": 5.826, "ωB97M-V": 5.913, "Hartree–Fock": 6.578, "MP2": 6.003, "CCSD(T)": 6.064, "ZBL": 9.575, "Kr–C": 9.775, "Molière": 12.76}, {"distance_Å": 1.8, "r²SCAN": 2.763, "LDA": 2.218, "PBE0": 2.795, "ωB97M-V": 2.84, "Hartree–Fock": 3.359, "MP2": 2.928, "CCSD(T)": 2.97, "ZBL": 5.36, "Kr–C": 5.155, "Molière": 6.499}, {"distance_Å": 2.0, "r²SCAN": 1.262, "LDA": 0.878, "PBE0": 1.311, "ωB97M-V": 1.324, "Hartree–Fock": 1.693, "MP2": 1.399, "CCSD(T)": 1.425, "ZBL": 3.115, "Kr–C": 2.76, "Molière": 3.35}, {"distance_Å": 2.2, "r²SCAN": 0.551, "LDA": 0.292, "PBE0": 0.602, "ωB97M-V": 0.596, "Hartree–Fock": 0.843, "MP2": 0.652, "CCSD(T)": 0.668, "ZBL": 1.869, "Kr–C": 1.494, "Molière": 1.744}, {"distance_Å": 2.4, "r²SCAN": 0.224, "LDA": 0.055, "PBE0": 0.269, "ωB97M-V": 0.253, "Hartree–Fock": 0.414, "MP2": 0.292, "CCSD(T)": 0.304, "ZBL": 1.151, "Kr–C": 0.817, "Molière": 0.916}, {"distance_Å": 2.6, "r²SCAN": 0.079, "LDA": -0.029, "PBE0": 0.114, "ωB97M-V": 0.097, "Hartree–Fock": 0.201, "MP2": 0.122, "CCSD(T)": 0.132, "ZBL": 0.724, "Kr–C": 0.45, "Molière": 0.484}, {"distance_Å": 2.8, "r²SCAN": 0.018, "LDA": -0.049, "PBE0": 0.044, "ωB97M-V": 0.03, "Hartree–Fock": 0.096, "MP2": 0.044, "CCSD(T)": 0.054, "ZBL": 0.464, "Kr–C": 0.249, "Molière": 0.257}], "closest_approach": {"about": "The turning point of a head-on collision with that energy in the centre-of-mass frame, by interpolating each method's energies.", "values": [{"energy_eV": 1, "distance_Å": {"r²SCAN": 2.057, "LDA": 1.973, "PBE0": 2.07, "ωB97M-V": 2.072, "Hartree–Fock": 2.151, "MP2": 2.089, "CCSD(T)": 2.094, "ZBL": 2.46, "Kr–C": 2.333, "Molière": 2.373}, "formulas'_errors_in_%_of_r²SCAN's_distance": {"ZBL": 19.6, "Kr–C": 13.4, "Molière": 15.3}, "of_the_methods_but_Hartree–Fock": {"spread_in_%_of_r²SCAN's_distance": 5.9, "against_ZBL": "all stop the atoms closer together"}}, {"energy_eV": 3, "distance_Å": {"r²SCAN": 1.778, "LDA": 1.729, "PBE0": 1.781, "ωB97M-V": 1.785, "Hartree–Fock": 1.833, "MP2": 1.793, "CCSD(T)": 1.797, "ZBL": 2.014, "Kr–C": 1.973, "Molière": 2.034}, "formulas'_errors_in_%_of_r²SCAN's_distance": {"ZBL": 13.3, "Kr–C": 11.0, "Molière": 14.4}, "of_the_methods_but_Hartree–Fock": {"spread_in_%_of_r²SCAN's_distance": 3.8, "against_ZBL": "all stop the atoms closer together"}}, {"energy_eV": 10, "distance_Å": {"r²SCAN": 1.449, "LDA": 1.423, "PBE0": 1.448, "ωB97M-V": 1.452, "Hartree–Fock": 1.473, "MP2": 1.454, "CCSD(T)": 1.456, "ZBL": 1.586, "Kr–C": 1.593, "Molière": 1.672}, "formulas'_errors_in_%_of_r²SCAN's_distance": {"ZBL": 9.4, "Kr–C": 10.0, "Molière": 15.4}, "of_the_methods_but_Hartree–Fock": {"spread_in_%_of_r²SCAN's_distance": 2.3, "against_ZBL": "all stop the atoms closer together"}}, {"energy_eV": 30, "distance_Å": {"r²SCAN": 1.147, "LDA": 1.136, "PBE0": 1.147, "ωB97M-V": 1.149, "Hartree–Fock": 1.153, "MP2": 1.148, "CCSD(T)": 1.149, "ZBL": 1.245, "Kr–C": 1.266, "Molière": 1.353}, "formulas'_errors_in_%_of_r²SCAN's_distance": {"ZBL": 8.6, "Kr–C": 10.3, "Molière": 18.0}, "of_the_methods_but_Hartree–Fock": {"spread_in_%_of_r²SCAN's_distance": 1.1, "against_ZBL": "all stop the atoms closer together"}}, {"energy_eV": 100, "distance_Å": {"r²SCAN": 0.879, "LDA": 0.875, "PBE0": 0.879, "ωB97M-V": 0.88, "Hartree–Fock": 0.88, "MP2": 0.879, "CCSD(T)": 0.879, "ZBL": 0.922, "Kr–C": 0.94, "Molière": 1.022}, "formulas'_errors_in_%_of_r²SCAN's_distance": {"ZBL": 4.9, "Kr–C": 7.0, "Molière": 16.3}, "of_the_methods_but_Hartree–Fock": {"spread_in_%_of_r²SCAN's_distance": 0.5, "against_ZBL": "all stop the atoms closer together"}}, {"energy_eV": 300, "distance_Å": {"r²SCAN": 0.667, "LDA": 0.664, "PBE0": 0.667, "ωB97M-V": 0.667, "Hartree–Fock": 0.668, "MP2": 0.667, "CCSD(T)": 0.667, "ZBL": 0.671, "Kr–C": 0.685, "Molière": 0.743}, "formulas'_errors_in_%_of_r²SCAN's_distance": {"ZBL": 0.6, "Kr–C": 2.8, "Molière": 11.5}, "of_the_methods_but_Hartree–Fock": {"spread_in_%_of_r²SCAN's_distance": 0.4, "against_ZBL": "all stop the atoms closer together"}}, {"energy_eV": 1000, "distance_Å": {"r²SCAN": 0.4455, "LDA": 0.4446, "PBE0": 0.4454, "ωB97M-V": 0.4456, "Hartree–Fock": 0.4459, "MP2": 0.4455, "CCSD(T)": 0.4455, "ZBL": 0.4469, "Kr–C": 0.4567, "Molière": 0.4784}, "formulas'_errors_in_%_of_r²SCAN's_distance": {"ZBL": 0.3, "Kr–C": 2.5, "Molière": 7.4}, "of_the_methods_but_Hartree–Fock": {"spread_in_%_of_r²SCAN's_distance": 0.2, "against_ZBL": "all stop the atoms closer together"}}, {"energy_eV": 3000, "distance_Å": {"r²SCAN": 0.2921, "LDA": 0.2918, "PBE0": 0.2921, "ωB97M-V": 0.2922, "Hartree–Fock": 0.2924, "MP2": 0.2922, "CCSD(T)": 0.2922, "ZBL": 0.2896, "Kr–C": 0.2936, "Molière": 0.294}, "formulas'_errors_in_%_of_r²SCAN's_distance": {"ZBL": -0.9, "Kr–C": 0.5, "Molière": 0.6}, "of_the_methods_but_Hartree–Fock": {"spread_in_%_of_r²SCAN's_distance": 0.1, "against_ZBL": "all stop the atoms farther apart"}}]}, "momentum_transfer_cross_section": {"about": "The classical scattering integral of 1 − cos θ over the impact area, at that energy in the centre-of-mass frame, by our own quadrature. A calculated curve counts only where it's positive, so the pair's attraction is left out. The nuclear stopping is the energy that the moving atom loses to one at rest, integrated over the impact area, and so is that area times half its loss in a head-on collision. It's for the elements' mean masses, and leaves out electronic stopping.", "values": [{"energy_eV": 100, "area_Å²": {"r²SCAN": 2.85, "LDA": 2.82, "PBE0": 2.85, "ωB97M-V": 2.85, "Hartree–Fock": 2.86, "MP2": 2.85, "CCSD(T)": 2.85, "ZBL": 3.23, "Kr–C": 3.37, "Molière": 3.94}, "formulas'_errors_in_%_of_r²SCAN's_area": {"ZBL": 13.4, "Kr–C": 18.1, "Molière": 38.3}, "nuclear_stopping": {"Ne on Br": {"energy_in_the_laboratory_eV": 125, "eV_Å²": {"r²SCAN": 115.0, "ZBL": 130.0}}, "Br on Ne": {"energy_in_the_laboratory_eV": 496, "eV_Å²": {"r²SCAN": 455.0, "ZBL": 516.0}}}}, {"energy_eV": 300, "area_Å²": {"r²SCAN": 1.7, "LDA": 1.69, "PBE0": 1.7, "ωB97M-V": 1.7, "Hartree–Fock": 1.7, "MP2": 1.7, "CCSD(T)": 1.7, "ZBL": 1.78, "Kr–C": 1.85, "Molière": 2.2}, "formulas'_errors_in_%_of_r²SCAN's_area": {"ZBL": 4.6, "Kr–C": 9.2, "Molière": 29.6}, "nuclear_stopping": {"Ne on Br": {"energy_in_the_laboratory_eV": 376, "eV_Å²": {"r²SCAN": 205.0, "ZBL": 215.0}}, "Br on Ne": {"energy_in_the_laboratory_eV": 1488, "eV_Å²": {"r²SCAN": 813.0, "ZBL": 850.0}}}}, {"energy_eV": 1000, "area_Å²": {"r²SCAN": 0.829, "LDA": 0.824, "PBE0": 0.828, "ωB97M-V": 0.829, "Hartree–Fock": 0.831, "MP2": 0.829, "CCSD(T)": 0.829, "ZBL": 0.83, "Kr–C": 0.868, "Molière": 0.99}, "formulas'_errors_in_%_of_r²SCAN's_area": {"ZBL": 0.1, "Kr–C": 4.7, "Molière": 19.5}, "nuclear_stopping": {"Ne on Br": {"energy_in_the_laboratory_eV": 1253, "eV_Å²": {"r²SCAN": 334.0, "ZBL": 335.0}}, "Br on Ne": {"energy_in_the_laboratory_eV": 4960, "eV_Å²": {"r²SCAN": 1320.0, "ZBL": 1320.0}}}}, {"energy_eV": 3000, "area_Å²": {"r²SCAN": 0.374, "LDA": 0.372, "PBE0": 0.373, "ωB97M-V": 0.374, "Hartree–Fock": 0.374, "MP2": 0.374, "CCSD(T)": 0.374, "ZBL": 0.371, "Kr–C": 0.384, "Molière": 0.404}, "formulas'_errors_in_%_of_r²SCAN's_area": {"ZBL": -0.8, "Kr–C": 2.9, "Molière": 8.3}, "nuclear_stopping": {"Ne on Br": {"energy_in_the_laboratory_eV": 3758, "eV_Å²": {"r²SCAN": 452.0, "ZBL": 448.0}}, "Br on Ne": {"energy_in_the_laboratory_eV": 14879, "eV_Å²": {"r²SCAN": 1790.0, "ZBL": 1770.0}}}}]}, "electronic_states": {"about": "In r²SCAN. The screening is the energy as a share of the bare nuclei's repulsion. The spin is the excess of electrons with one spin over those with the other, or 2S. Where S² is well over S(S + 1), the determinant mixes several spin states, and its spin needn't be the true ground state's. Other methods' spins are given where their lowest configuration's differs. A dipole is positive if the second atom's end is. The next configuration's energy is over the lowest's, and is given only where one that was run lies within 1 eV. It has to differ in its numbers of σ, π, δ or φ electrons, or of doubly filled orbitals.", "values": [{"distance_Å": 0.15, "screening": 0.344, "electrons": "19 σ, 20 π, 6 δ", "spin": 3, "S²": 3.75, "highest_filled_level_eV": -4.53, "dipole_D": 0.31, "starts_tried": 15}, {"distance_Å": 0.2, "screening": 0.267, "electrons": "19 σ, 20 π, 6 δ", "spin": 3, "S²": 3.75, "highest_filled_level_eV": -4.45, "dipole_D": -0.03, "starts_tried": 16}, {"distance_Å": 0.25, "screening": 0.213, "electrons": "21 σ, 20 π, 4 δ", "spin": 1, "S²": 0.75, "highest_filled_level_eV": -3.68, "dipole_D": -0.88, "next_configuration_eV": 0.9, "starts_tried": 15}, {"distance_Å": 0.3, "screening": 0.168, "electrons": "21 σ, 20 π, 4 δ", "spin": 1, "S²": 0.75, "highest_filled_level_eV": -3.57, "dipole_D": -0.52, "starts_tried": 9}, {"distance_Å": 0.35, "screening": 0.133, "electrons": "21 σ, 20 π, 4 δ", "spin": 1, "S²": 0.76, "highest_filled_level_eV": -3.56, "dipole_D": 0.11, "starts_tried": 8}, {"distance_Å": 0.4, "screening": 0.107, "electrons": "21 σ, 20 π, 4 δ", "spin": 1, "S²": 0.76, "highest_filled_level_eV": -3.84, "dipole_D": 0.57, "starts_tried": 8}, {"distance_Å": 0.45, "screening": 0.0868, "electrons": "21 σ, 20 π, 4 δ", "spin": 1, "S²": 0.75, "highest_filled_level_eV": -4.42, "dipole_D": 0.46, "starts_tried": 5}, {"distance_Å": 0.5, "screening": 0.0719, "electrons": "21 σ, 20 π, 4 δ", "spin": 1, "S²": 0.75, "highest_filled_level_eV": -5.05, "dipole_D": -0.49, "starts_tried": 5}, {"distance_Å": 0.6, "screening": 0.0506, "electrons": "21 σ, 20 π, 4 δ", "spin": 1, "S²": 0.76, "highest_filled_level_eV": -4.38, "dipole_D": -0.16, "starts_tried": 5}, {"distance_Å": 0.7, "screening": 0.0351, "electrons": "21 σ, 20 π, 4 δ", "spin": 1, "S²": 0.76, "highest_filled_level_eV": -3.91, "dipole_D": 0.0, "starts_tried": 6}, {"distance_Å": 0.8, "screening": 0.0237, "electrons": "21 σ, 20 π, 4 δ", "spin": 1, "S²": 0.75, "highest_filled_level_eV": -3.71, "dipole_D": -0.3, "starts_tried": 6}, {"distance_Å": 0.9, "screening": 0.0161, "electrons": "21 σ, 20 π, 4 δ", "spin": 1, "S²": 0.75, "highest_filled_level_eV": -3.56, "dipole_D": -0.64, "starts_tried": 6}, {"distance_Å": 1.0, "screening": 0.0111, "electrons": "21 σ, 20 π, 4 δ", "spin": 1, "S²": 0.75, "highest_filled_level_eV": -3.43, "dipole_D": -0.92, "starts_tried": 6}, {"distance_Å": 1.1, "screening": 0.00793, "electrons": "21 σ, 20 π, 4 δ", "spin": 1, "S²": 0.75, "highest_filled_level_eV": -3.34, "dipole_D": -1.28, "starts_tried": 6}, {"distance_Å": 1.2, "screening": 0.00581, "electrons": "21 σ, 20 π, 4 δ", "spin": 1, "S²": 0.75, "highest_filled_level_eV": -3.32, "dipole_D": -1.84, "starts_tried": 6}, {"distance_Å": 1.3, "screening": 0.00436, "electrons": "21 σ, 20 π, 4 δ", "spin": 1, "S²": 0.75, "highest_filled_level_eV": -3.41, "dipole_D": -2.51, "starts_tried": 6}, {"distance_Å": 1.4, "screening": 0.0033, "electrons": "21 σ, 20 π, 4 δ", "spin": 1, "S²": 0.75, "highest_filled_level_eV": -3.74, "dipole_D": -2.97, "starts_tried": 5}, {"distance_Å": 1.5, "screening": 0.00248, "electrons": "21 σ, 20 π, 4 δ", "spin": 1, "S²": 0.75, "highest_filled_level_eV": -4.37, "dipole_D": -2.91, "starts_tried": 5}, {"distance_Å": 1.6, "screening": 0.00185, "electrons": "21 σ, 20 π, 4 δ", "spin": 1, "S²": 0.75, "highest_filled_level_eV": -5.16, "dipole_D": -2.58, "starts_tried": 6}, {"distance_Å": 1.8, "screening": 0.000987, "electrons": "21 σ, 20 π, 4 δ", "spin": 1, "S²": 0.75, "highest_filled_level_eV": -6.67, "dipole_D": -1.84, "starts_tried": 6}, {"distance_Å": 2.0, "screening": 0.000501, "electrons": "21 σ, 20 π, 4 δ", "spin": 1, "S²": 0.75, "highest_filled_level_eV": -7.33, "dipole_D": -1.24, "starts_tried": 6}, {"distance_Å": 2.2, "screening": 0.00024, "electrons": "21 σ, 20 π, 4 δ", "spin": 1, "S²": 0.75, "highest_filled_level_eV": -7.48, "dipole_D": -0.81, "next_configuration_eV": 0.69, "starts_tried": 6}, {"distance_Å": 2.4, "screening": 0.000107, "electrons": "21 σ, 20 π, 4 δ", "spin": 1, "S²": 0.75, "highest_filled_level_eV": -7.58, "dipole_D": -0.51, "next_configuration_eV": 0.37, "starts_tried": 6}, {"distance_Å": 2.6, "screening": 4.06e-05, "electrons": "21 σ, 20 π, 4 δ", "spin": 1, "S²": 0.75, "highest_filled_level_eV": -7.65, "dipole_D": -0.32, "next_configuration_eV": 0.2, "starts_tried": 6}, {"distance_Å": 2.8, "screening": 9.92e-06, "electrons": "21 σ, 20 π, 4 δ", "spin": 1, "S²": 0.75, "highest_filled_level_eV": -7.69, "dipole_D": -0.19, "next_configuration_eV": 0.1, "starts_tried": 6}]}, "convergence_with_the_basis": [{"distance_Å": 0.3, "r²SCAN_eV": {"double_zeta": 2841.0, "triple_zeta": 2815.3, "quadruple_zeta": 2813.6}, "triple_over_quadruple_in_%": 0.1}, {"distance_Å": 0.7, "r²SCAN_eV": {"double_zeta": 254.6, "triple_zeta": 252.4, "quadruple_zeta": 252.1}, "triple_over_quadruple_in_%": 0.1}, {"distance_Å": 1.2, "r²SCAN_eV": {"double_zeta": 24.72, "triple_zeta": 24.4, "quadruple_zeta": 24.35}, "triple_over_quadruple_in_%": 0.2}, {"distance_Å": 1.8, "r²SCAN_eV": {"double_zeta": 2.773, "triple_zeta": 2.763, "quadruple_zeta": 2.758}, "triple_over_quadruple_in_%": 0.2}], "against_VASP": {"about": "How close VASP's PAW files can come. These are other runs than those above: r²SCAN without spin and with Fermi smearing of 0.3 eV, for the pair and its atoms, so that both codes treat spin and occupations alike. The values are free energies. VASP had its PBE-made files, a cubic box of 11 Å and the stated cutoff. Its error is against PySCF with all electrons, and includes those of its frozen cores, its overlapping spheres, its cutoff and its box, and that of PySCF's basis. The box's reached 3.5% in tests with Cs, at 3 eV. VASP's error is given as a percentage only where the all-electron repulsion is over 3 eV. A null is a run that didn't converge or finish, as VASP's may not where its spheres overlap far.", "values": [{"distance_Å": 0.8, "all_electrons_eV": 149.6, "VASP_eV": {"Ne and Br at 400 eV": 119.0, "Ne_GW and Br_GW at 900 eV": 120.9}, "error_in_%": {"Ne and Br at 400 eV": -20.5, "Ne_GW and Br_GW at 900 eV": -19.2}}, {"distance_Å": 0.9, "all_electrons_eV": 90.38, "VASP_eV": {"Ne and Br at 400 eV": 72.87, "Ne_GW and Br_GW at 900 eV": 73.97}, "error_in_%": {"Ne and Br at 400 eV": -19.4, "Ne_GW and Br_GW at 900 eV": -18.2}}, {"distance_Å": 1.0, "all_electrons_eV": 56.42, "VASP_eV": {"Ne and Br at 400 eV": 47.34, "Ne_GW and Br_GW at 900 eV": 47.34}, "error_in_%": {"Ne and Br at 400 eV": -16.1, "Ne_GW and Br_GW at 900 eV": -16.1}}, {"distance_Å": 1.1, "all_electrons_eV": 36.59, "VASP_eV": {"Ne and Br at 400 eV": 32.66, "Ne_GW and Br_GW at 900 eV": 32.08}, "error_in_%": {"Ne and Br at 400 eV": -10.7, "Ne_GW and Br_GW at 900 eV": -12.3}}, {"distance_Å": 1.2, "all_electrons_eV": 24.66, "VASP_eV": {"Ne and Br at 400 eV": 23.43, "Ne_GW and Br_GW at 900 eV": 22.84}, "error_in_%": {"Ne and Br at 400 eV": -5.0, "Ne_GW and Br_GW at 900 eV": -7.4}}, {"distance_Å": 1.3, "all_electrons_eV": 17.17, "VASP_eV": {"Ne and Br at 400 eV": 17.03, "Ne_GW and Br_GW at 900 eV": 16.67}, "error_in_%": {"Ne and Br at 400 eV": -0.8, "Ne_GW and Br_GW at 900 eV": -2.9}}, {"distance_Å": 1.4, "all_electrons_eV": 12.19, "VASP_eV": {"Ne and Br at 400 eV": 12.3, "Ne_GW and Br_GW at 900 eV": 12.17}, "error_in_%": {"Ne and Br at 400 eV": 1.0, "Ne_GW and Br_GW at 900 eV": -0.2}}, {"distance_Å": 1.5, "all_electrons_eV": 8.701, "VASP_eV": {"Ne and Br at 400 eV": 8.8, "Ne_GW and Br_GW at 900 eV": 8.761}, "error_in_%": {"Ne and Br at 400 eV": 1.1, "Ne_GW and Br_GW at 900 eV": 0.7}}, {"distance_Å": 1.6, "all_electrons_eV": 6.217, "VASP_eV": {"Ne and Br at 400 eV": 6.262, "Ne_GW and Br_GW at 900 eV": 6.252}, "error_in_%": {"Ne and Br at 400 eV": 0.7, "Ne_GW and Br_GW at 900 eV": 0.6}}, {"distance_Å": 1.8, "all_electrons_eV": 3.202, "VASP_eV": {"Ne and Br at 400 eV": 3.209, "Ne_GW and Br_GW at 900 eV": 3.209}, "error_in_%": {"Ne and Br at 400 eV": 0.2, "Ne_GW and Br_GW at 900 eV": 0.2}}, {"distance_Å": 2.0, "all_electrons_eV": 1.683, "VASP_eV": {"Ne and Br at 400 eV": 1.683, "Ne_GW and Br_GW at 900 eV": 1.684}}]}, "run_times": ["a free atom's levels in PySCF, in r²SCAN and then Hartree–Fock, to choose its frozen core, 2 runs (1 atoms): 2 to 5 s each on 16 vCPUs (AMD EPYC).", "all-electron runs of a free atom in PySCF: a search of its configurations in r²SCAN, and then LDA, PBE0, ωB97M-V, Hartree–Fock, MP2 and CCSD(T), 2 runs (1 atoms): 5 to 24 s each on 16 vCPUs (AMD EPYC).", "all-electron runs of the pair at each distance in PySCF: a search of its configurations in r²SCAN, and then LDA, PBE0, ωB97M-V, Hartree–Fock, MP2 and CCSD(T) (2 atoms): 1,455 s on 32 vCPUs (AMD EPYC).", "a search of the pair's configurations, in all-electron Hartree–Fock in PySCF (2 atoms): 108 s on 16 vCPUs (Intel Xeon).", "all-electron r²SCAN single points without spin in PySCF, of the pair and its atoms (2 atoms): 39 s on 16 vCPUs (Intel Xeon)."]}